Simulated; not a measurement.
{"formula": "TiMnCoSi", "space_group": "F-43m", "property": "dielectric response", "method": {"name": "r²SCAN perturbation theory, at 0 K", "program": "dft", "known_error": "In our tests against measurements, in r²SCAN, electronic permittivities over 5, in transition metals' compounds, were typically 16% too high (12 crystals), and static ones over 40 were from 6 to 130% too high, the largest worst (8, mostly measured at room temperature)."}, "notes": ["In our tests on crystals that have gaps under 1.5 eV and no Pb or Bi, the electronic permittivity was up to 40% off.", "The indices and the reflectance, at normal incidence, hold well below the gap and above the vibrations, and the polarisability is by Clausius and Mossotti's relation.", "The listed frequencies are harmonic, at Γ and transverse, with each degenerate set given once. Stability away from Γ wasn't calculated.", "The static permittivity is for a cell that keeps its shape, so it leaves out any part from a piezoelectric strain.", "The remaining notes are on the crystal's structure and ground state.", "r²SCAN puts the magnetic metals Cr, Fe and Co too low in energy beside many of their compounds, so one that has been made can seem unstable, most of all where that element is among its competing phases.", "In an intermetallic compound, boride, carbide or silicide of a transition metal, the gap in r²SCAN can be too wide as well as too narrow."], "caution": "Some of these results are doubtful; see the notes after them.", "values": {"static_permittivity": 53.0, "electronic_permittivity": 28.4, "ionic_permittivity": 24.6, "refractive_index": 5.33, "principal_refractive_indices": [5.33, 5.33, 5.33], "birefringence": 0.0, "reflectance_below_the_gap": 0.468, "electronic_polarisability_Å3_per_formula_unit": 9.84, "static_permittivity_tensor": [[53.0, 0, 0], [0, 53.0, 0], [0, 0, 53.0]], "electronic_permittivity_tensor": [[28.4, 0, 0], [0, 28.4, 0], [0, 0, 28.4]], "born_charges_e": [{"site": "Ti", "mean": 5.65}, {"site": "Mn", "mean": -5.72}, {"site": "Co", "mean": -4.24}, {"site": "Si", "mean": 4.31}], "infrared_active_frequencies_cm-1": [296, 319, 345], "permittivity_that_each_adds": [14.2, 5.07, 5.29], "other_optical_frequencies_cm-1": [], "highest_polar_longitudinal_frequency_cm-1": 431}, "structure": {"cell": {"a": 5.677}, "sites": [["Ti", "4a", 0, 0, 0], ["Mn", "4c", 0.25, 0.25, 0.25], ["Co", "4d", 0.75, 0.75, 0.75], ["Si", "4b", 0.5, 0.5, 0.5]], "relaxed_in": "r²SCAN", "starting_structure": "a calculated one from the Open Quantum Materials Database"}, "ground_state": {"method": "r²SCAN", "program": "dft", "energy_above_hull_meV_per_atom": 65, "magnetic_order": "none"}, "notes_on_the_results": {"notes": ["The k-mesh may be coarse for the vibrations. It wasn't refined further, since a small error in their forces would change the static permittivity by under 4%.", "The least direct gap is only 0.69 eV in r²SCAN, whose gaps are usually too narrow, so the electronic permittivity and the figures that grow with it may be too large. In our tests r²SCAN's ε∞ was 7% above measurement in GaAs, but 29% in Cu₂O, whose band edge has d states.", "Of the 24.6 that the ions add to the mean permittivity, 14.2 comes from the vibration at 296 cm⁻¹ (kinetic energy 57% Co and 38% Ti), 5.29 from that at 345 cm⁻¹ (77% Si and 15% Mn) and 5.07 from that at 319 cm⁻¹ (56% Mn, 29% Ti and 12% Co). The polar vibrations' mean frequency, weighted by what each adds and taken over inverse squares, is 310 cm⁻¹.", "The lowest optical vibration's kinetic energy is 57% Co and 38% Ti, and the highest one's 77% Si and 15% Mn."]}, "run_times": {"this_property": ["r²SCAN DFPT Γ-point phonons, permittivity and Born charges with their ground state (4 atoms, 9×9×9 k-mesh, further k-points of its own for the field's response): 19 s on 4 vCPUs (Intel Xeon)."]}}